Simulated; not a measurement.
{"formula": "NiInGe", "space_group": "F-43m", "property": "Bader charges", "method": {"name": "r²SCAN, with Bader's analysis of the density", "program": "our DFT code", "known_error": "In our tests on over 100 crystals, our DFT code's and VASP's mean charges of an element differed by 0.01 e in the median, and by about 0.3 e at most, in perchlorates, where our DFT code's match a calculation with all the electrons."}, "notes": ["A Bader charge is not an oxidation state: in a salt it's usually smaller, and in an alloy it also counts how the atoms share the space.", "Our own script averages the atoms' charges, and gives any maximum of the density on a bond between two like atoms of a non-metal or metalloid to those atoms.", "Electrons between the atoms, as in an electride, count as an atom's unless the density has a maximum there."], "structure": {"cell": {"a": 5.929}, "sites": [["Ni", "4a", 0, 0, 0], ["In", "4c", 0.25, 0.25, 0.25], ["Ge", "4d", 0.75, 0.75, 0.75]], "relaxed_in": "r²SCAN", "starting_structure": "a calculated one from the Open Quantum Materials Database"}, "values": {"mean_charges_e": {"Ni": -0.42, "In": 0.59, "Ge": -0.17}, "mean_basin_volumes_Å3": {"Ni": 14.2, "In": 18.3, "Ge": 19.6}}, "ground_state": {"method": "r²SCAN", "program": "our DFT code", "energy_above_hull_meV_per_atom": 54, "magnetic_order": "none"}, "run_times": {"this_property": ["Our DFT code, r²SCAN single point with Bader charges (3 atoms, 16×16×16 k-mesh): 11 s on 4 vCPUs (AMD EPYC)."]}}